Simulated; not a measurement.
{"property": "XPS core-level shifts at a defect", "host": "β-Ga₂O₃", "formula": "Ga2O3", "space_group": "C2/m", "defect": "Be on a site of Ga next to an interstitial H", "symbol": "Be_Ga–H_i(0)", "charge": 0, "series": ["Core-level shifts of Be in β-Ga₂O₃", "Core-level shifts of the host's atoms around a guest on a site of Ga next to an interstitial H in β-Ga₂O₃"], "method": "Every value is calculated by DFT, and not measured, in the plane-wave PAW program VASP 6.6.1. The cell has 170 sites, on a lattice from r²SCAN in our DFT code, with one mean-value k-point, a cutoff of 410 eV, a finer grid for the density than usual and the PAW files Be_GW, Ga_d_GW, H and O. The start is the lowest state of this charge in an earlier search of many sites, shapes and spins, in r²SCAN and HSE06. Its relaxation is in the meta-GGA r²SCAN, as a closed shell. That state's bonds, charges and core levels are used to choose at most three atoms, within 5.5 Å of the defect. On that structure, r²SCAN, the screened hybrid HSE06 and the GGA PBEsol give each one's binding energy as the difference of two total energies (ΔSCF), without and with a whole core hole. Its electron leaves the cell, the valence electrons relax, and the atoms and the other core electrons are held. The hole has no spin, and there is no spin–orbit coupling. Such an energy holds a constant of the PAW file, so only its shift is given, from a reference in the same supercell. Our own code aligns each cell with the perfect one by its far atoms' core levels, and takes out the potential of a charged defect's images, as Kumagai and Oba's point charges (Phys. Rev. B 89, 195205) in the crystal's calculated static permittivity. Bader charges are from critic2, with the smooth valence density summed in the whole density's basins, so they can differ from all-electron ones. The warm-ups start from neutral atoms' density, which in a charged cell draws a harmless warning from VASP's mixer (BRMIX).", "definitions": "A positive shift is to a higher binding energy. It's that between two peaks of one sample, with one Fermi level, in the limit of few defects. A defect that moves the Fermi level also moves all the peaks together, which isn't counted. A charged defect's own potential is counted, with no screening by free carriers or by a nearby defect of the other sign. The initial-state part is from the Kohn–Sham core level in the ground state, and the screening part is the rest, which is negative where the electrons screen the hole better than at the reference. The final state is the one that an SCF with a closed shell reached, and there are no satellites, widths or intensities. Few atoms lie beside a dilute defect, so a shift doesn't show that its peak could be seen. A small v is a vacancy.", "lab_check": "This method missed its lab check, whose mark was a mean miss of 25%. On 36 shifts of a host's atom with one or two known bonds changed, r²SCAN's mean miss was 0.63 eV, or 56% of the measured shifts' mean size (59% in HSE06 and 52% in PBEsol). Of the 34 that were measured at 0.3 eV or more, it gave 33 the right sign and 1 almost no shift, but it gave the smaller shift of Si–H in silicon the wrong sign. All are lines of O, C, Si, Ge or As, so no metal's line was checked, and none was measured at a lone defect in a bulk crystal. They are of the same bond at a surface, at an interface or in a film, where its strain, screening and charge differ. Our shift was too large in 13 of the 14 where our defect was charged (mostly O–H), and too small in 15 of the 22 where it was neutral. On 6 shifts between two forms of a guest, mostly in heavily doped or implanted samples, r²SCAN's mean miss was 2.55 eV (89%), with every sign right. Most of that miss is from two shifts in SiO₂ between forms of opposite charge, which it made about 2.5 times too large.", "known_error": "In our tests in r²SCAN, a cell about twice as large moved 35 shifts at 16 charged defects by a mean 0.02 eV (1.5% of their mean size) and at most 0.08, and 12 shifts at 6 neutral ones by a mean 0.04 eV (6%) and at most 0.15, at a deep defect in silicon. A cutoff of 600 eV with harder PAW files for the light elements moved 20 shifts by a mean 0.01 eV (0.7%). Like atoms' core levels in the perfect cells differ by up to 0.04 eV, and mostly by under 0.01, so a shift of under 0.1 eV means little. Searching 61 defects again, with three times the random moves, found a lower state at 7 of their 183 stable charges (4%).", "notes": ["H has no core level.", "For Be 1s, r²SCAN's initial-state shifts are rough, and so are its screening parts. The whole shifts aren't affected."], "lines": [{"line": "Be 1s", "atom": "Be2", "which": "the defect's own Be", "neighbours_in_r²SCAN": "4 O at 1.60 to 1.94 Å", "Bader_charge_in_r²SCAN_e": 1.74, "against": "the line of Be_Ga(-1) in the same crystal", "shift_eV": {"r²SCAN": 0.62, "HSE06": 0.63, "PBEsol": 0.58}, "agreement_between_methods": "The three methods agree on the sign. They span 0.05 eV, or 8% of their mean size.", "parts_in_r²SCAN_eV": {"initial_state": 0.53, "screening": 0.09}, "alignment_and_images_included_in_r²SCAN_eV": 0.31, "reference_sites_in_r²SCAN": [{"neighbours": "4 O at 1.65 to 1.83 Å", "Bader_charge_e": 1.74}]}, {"line": "O 1s", "atom": "O3", "which": "an O that is bonded to H, and is on or near a site of its own, 1.0 Å from the nearest part of the defect", "neighbours_in_r²SCAN": "1 H at 0.97 Å, 1 Be at 1.94 Å and 2 Ga at 2.08 Å", "Bader_charge_in_r²SCAN_e": -1.36, "against": "the line of O on the same kind of site in the perfect crystal", "shift_eV": {"r²SCAN": 1.67, "HSE06": 1.66, "PBEsol": 1.5}, "shift_from_the_mean_line_of_all_its_sites_eV": {"r²SCAN": 1.44, "HSE06": 1.43, "PBEsol": 1.28}, "agreement_between_methods": "The three methods agree on the sign. They span 0.17 eV, or 11% of their mean size.", "parts_in_r²SCAN_eV": {"initial_state": 1.14, "screening": 0.53}, "alignment_and_images_included_in_r²SCAN_eV": -0.04, "reference_sites_in_r²SCAN": [{"share": 0.33, "neighbours": "4 Ga at 1.87 to 2.08 Å", "Bader_charge_e": -1.31, "shift_from_the_mean_eV": 0.1}, {"share": 0.33, "neighbours": "3 Ga at 1.84 to 1.94 Å", "Bader_charge_e": -1.3, "shift_from_the_mean_eV": 0.12}, {"is_this_atom's": true, "share": 0.33, "neighbours": "3 Ga at 1.84 to 1.94 Å", "Bader_charge_e": -1.3, "shift_from_the_mean_eV": -0.22}]}, {"line": "O 1s", "atom": "O6", "which": "of the O at and around the defect, the one with the largest negative initial-state shift, which is on or near a site of its own, 1.7 Å from the nearest part of the defect", "neighbours_in_r²SCAN": "1 Be at 1.69 Å and 3 Ga at 2.04 to 2.08 Å", "Bader_charge_in_r²SCAN_e": -1.43, "against": "the line of O on the same kind of site in the perfect crystal", "shift_eV": {"r²SCAN": -0.5, "HSE06": -0.52, "PBEsol": -0.49}, "shift_from_the_mean_line_of_all_its_sites_eV": {"r²SCAN": -0.4, "HSE06": -0.42, "PBEsol": -0.38}, "agreement_between_methods": "The three methods agree on the sign. They span 0.03 eV, or 6% of their mean size.", "parts_in_r²SCAN_eV": {"initial_state": -0.57, "screening": 0.07}, "alignment_and_images_included_in_r²SCAN_eV": -0.04, "reference_sites_in_r²SCAN": [{"is_this_atom's": true, "share": 0.33, "neighbours": "4 Ga at 1.87 to 2.08 Å", "Bader_charge_e": -1.31, "shift_from_the_mean_eV": 0.1}, {"share": 0.33, "neighbours": "3 Ga at 1.84 to 1.94 Å", "Bader_charge_e": -1.3, "shift_from_the_mean_eV": 0.12}, {"share": 0.33, "neighbours": "3 Ga at 1.84 to 1.94 Å", "Bader_charge_e": -1.3, "shift_from_the_mean_eV": -0.22}]}], "structure_in_r²SCAN": {"shape": "One H lies between the sites, with 1 O at 0.97 Å. One Be lies on a 4-fold site of Ga, with 4 O at 1.60 to 1.94 Å. Those two atoms are 2.23 Å apart. The site of Ga that holds Be is of kind 1 of 2, which has 4 O at 1.84 to 1.87 Å in the perfect crystal.", "largest_force_eV_per_Å": 0.02, "triplet_above_the_closed_shell_at_this_structure_and_k_point_eV": 3.6, "nearest_and_most_shifted_atoms": {"columns": "atom, x, y and z (Å from the defect's middle), Bader charge (e), and initial-state shift (eV; Be 1s, Ga 2p and O 1s) from its own site in the perfect crystal, or for one of the defect's own atoms from its reference", "rows": ["H1 0.761 -0.002 0.815 +0.62 –", "Be2 -0.761 0.002 -0.815 +1.74 +0.53", "O3 -0.186 0.001 1.035 -1.36 +1.14", "O4 -1.586 1.369 -0.875 -1.41 -0.57", "O5 -1.589 -1.364 -0.880 -1.41 -0.57", "O6 0.606 0.003 -1.807 -1.43 -0.57", "O7 2.218 -1.492 0.023 -1.30 +0.09", "O8 2.220 1.505 0.024 -1.31 +0.09", "Ga9 -0.530 -1.546 2.383 +1.99 +0.26", "Ga10 -0.530 1.553 2.381 +1.99 +0.26", "Ga11 2.545 0.007 -1.186 +1.99 +0.00", "Ga12 2.770 -1.528 1.777 +1.90 +0.10", "Ga13 2.770 1.535 1.779 +1.90 +0.10", "O14 1.372 -1.491 3.024 -1.31 +0.13", "O15 1.370 1.499 3.022 -1.31 +0.12", "Ga16 -0.664 -2.917 -0.569 +1.91 -0.11", "O17 -0.686 0.002 3.712 -1.30 +0.23"]}, "references": {"Be_Ga(-1)": "One Be lies on a 4-fold site of Ga, with 4 O at 1.65 to 1.83 Å. The site of Ga that holds Be is of kind 1 of 2, which has 4 O at 1.84 to 1.87 Å in the perfect crystal."}, "primitive_cell_Å": ["0.0000 3.0398 0.0000", "-1.3888 0.0000 5.6410", "6.1283 -1.5199 0.0022"], "supercell_matrix": [[-2, -2, -1], [-4, 1, 0], [1, -1, -2]], "nearest_image_Å": 12.6}, "run_times": ["r²SCAN relaxation in VASP, with core levels and a triplet's single point, 2 runs (170 to 171 atoms): 2,018 to 2,026 s each on 16 vCPUs (AMD EPYC, Intel Xeon).", "r²SCAN relaxation of the perfect cell in VASP, with core levels (170 atoms): 1,010 s on 16 vCPUs (AMD EPYC).", "r²SCAN single point in VASP, and its Bader charges in critic2, 3 runs (170 to 171 atoms): 614 to 708 s each on 16 vCPUs (AMD EPYC).", "r²SCAN single points without a core hole and with each, in VASP, from a semilocal warm-up, 3 runs (170 to 171 atoms): 1,304 to 1,488 s each on 16 vCPUs (AMD EPYC, Intel Xeon).", "HSE06 single point without a core hole, in VASP, from a semilocal warm-up, 3 runs (170 to 171 atoms): 2,408 to 2,728 s each on 16 vCPUs (AMD EPYC, Intel Xeon).", "HSE06 single point with a core hole, in VASP, from a semilocal warm-up, 7 runs (170 to 171 atoms): 2,647 to 3,815 s each on 16 vCPUs (AMD EPYC, Intel Xeon).", "PBEsol single points without a core hole and with each, in VASP, from a semilocal warm-up, 3 runs (170 to 171 atoms): 457 to 1,514 s each on 16 vCPUs (AMD EPYC).", "PBEsol single point without a core hole, in VASP, from a semilocal warm-up (170 atoms): 371 s on 16 vCPUs (AMD EPYC)."]}